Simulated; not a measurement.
{"guest": "Pd", "face": "Cu(100)", "about": "Pd in place of Cu, from the face inwards. That bears on whether it gathers at the face of a growing film of Cu, or is buried in it.", "method": "Plane-wave PAW DFT in VASP 6.6.1, with its usual datasets at 450 eV. rev-vdW-DF2 made the structures, from the proposals of the learned potential PET-MAD. RPBE, BEEF-vdW and r²SCAN+rVV10 are single points on those, with all lengths scaled to each one's own lattice. The face is an ideal one, in a small cell with no other defect, and energies are electronic unless they say otherwise. The slab is Cu63, 10.8 Å thick with its lowest 18 atoms held, in a cell of 0.59 nm² by 24.3 Å. Its k-mesh is 3×3 for structures and 7×7 for energies, which are extrapolated from a Gaussian smearing of 0.2 eV, and have a dipole correction. The slab's runs have no spin, and each state was tested for a magnet from one start in rev-vdW-DF2. Against rev-vdW-DF2's, lengths are +2.0% in RPBE, +1.6% in BEEF-vdW, -1.0% in r²SCAN+rVV10. The guest is counted from solid Pd, and the atom that it replaces from solid Cu.", "search": "One Cu atom was replaced in each of 4 of its planes. At each site, PET-MAD relaxed 32 starts up to 1.5 Å off the site, and DFT the lowest one or two that stayed within 2.4 Å of it and left the other atoms on theirs. Any structure in which whole planes of the film had slid was set aside, even if lower, since these values are for the unfaulted film. The guest may be lower between the atoms, on top of the face, or where a neighbour has filled the site, none of which is sought here, and nor is any barrier.", "known_errors": ["Our check against measurements, mostly quoted ones, had only lone atoms in pure metals, with no halogen and only two on a lattice site. It added the interstitials' zero-point energies. For the deepest H's energy against the enthalpy of solution in the bulk, in 14 cases (H), rev-vdW-DF2 was off by a mean 0.11 eV (24% of their mean size), and by 21% in the changes between them, which met our mark. The first figure is 42% in RPBE, 52% in BEEF-vdW and 23% in r²SCAN+rVV10. For the face's state against the deepest, beside the enthalpy of segregation, in 15 cases (C, S, Si and H), rev-vdW-DF2 was off by a mean 0.29 eV (23% of their mean size), and by 56% in the changes between them, which missed our mark. The first figure is 25% in RPBE, 25% in BEEF-vdW and 30% in r²SCAN+rVV10. Those on a lattice site were off by 0.70 eV (50%) and 0.75 eV (79%), against measurements that we had marked beforehand as weak.", "In random samples, the differences between a case's states and tops moved by a mean 0.01 eV (1% of their mean size) and at most 0.10 eV, in 174 cases, with two more k-points each way in rev-vdW-DF2. Lone atoms' formation energies then moved by a mean 0.01 eV (1% of their mean size) and at most 0.14 eV, in 171 cases. The Bader charges' grid wasn't tested.", "Our DFT code, a second code with its own datasets, differed on the energies between states and tops by a mean 0.02 eV (1% of their mean size) and at most 0.14 eV, in 122 cases, and in r²SCAN+rVV10 by a mean 0.02 eV (1% of their mean size) and at most 0.15 eV, in 122 cases. It didn't repeat the formation energies.", "On lattice sites, a larger slab moved those differences in rev-vdW-DF2 by a mean 0.11 eV (13% of their mean size) and at most 0.53 eV, in 18 cases, and the formation energies by a mean 0.09 eV (5% of their mean size) and at most 0.59 eV, in 20 cases.", "Between the atoms, a larger slab moved those differences in rev-vdW-DF2 by a mean 0.08 eV (4% of their mean size) and at most 0.37 eV, in 9 cases, and the formation energies by a mean 0.05 eV (4% of their mean size) and at most 0.20 eV, in 9 cases.", "With three times the starts, on the same potential, 1 of 119 states and 1 of 15 tops were new or over 0.05 eV lower."], "sites": [{"site_under_the_outermost_atoms_Å": 0.0, "the_guest_lies": "in the site", "formation_energy_eV": {"rev-vdW-DF2": -0.37, "RPBE": -0.44, "BEEF-vdW": -0.42, "r²SCAN+rVV10": -0.45, "range": "0.08 eV, 19% of their mean size", "signs": "agree"}, "energy_over_that_at_5.4_Å_eV": {"rev-vdW-DF2": 0.03, "RPBE": -0.02, "BEEF-vdW": 0.0, "r²SCAN+rVV10": -0.08, "range": "0.11 eV, of values near zero", "signs": "too near zero to tell"}, "in_rev-vdW-DF2": {"move_off_the_site_Å": 0.15, "height_over_the_clean_face's_outermost_atoms_Å": 0.15, "nearest_neighbours_Å": {"Cu": [2.59, 2.59, 2.59, 2.59, 2.61, 2.61, 2.61, 2.62]}, "bader_charge_e": -0.34, "largest_move_of_a_film_atom_Å": 0.05, "it_and_its_neighbours_Å": "Pd 0.00 0.00 0.15; Cu 2.59 0.00 0.03; Cu 0.00 2.59 0.03; Cu 0.00 -2.59 0.03; Cu -2.59 0.01 0.03; Cu -1.27 -1.27 -1.74; Cu 1.28 -1.27 -1.74; Cu -1.27 1.28 -1.74; Cu 1.28 1.28 -1.74"}}, {"site_under_the_outermost_atoms_Å": 1.8, "the_guest_lies": "in the site", "formation_energy_eV": {"rev-vdW-DF2": -0.35, "RPBE": -0.37, "BEEF-vdW": -0.37, "r²SCAN+rVV10": -0.33, "range": "0.04 eV, 11% of their mean size", "signs": "agree"}, "energy_over_that_at_5.4_Å_eV": {"rev-vdW-DF2": 0.05, "RPBE": 0.04, "BEEF-vdW": 0.04, "r²SCAN+rVV10": 0.04, "range": "0.01 eV, of values near zero", "signs": "agree"}, "in_rev-vdW-DF2": {"move_off_the_site_Å": 0.06, "height_over_the_clean_face's_outermost_atoms_Å": -1.7, "nearest_neighbours_Å": {"Cu": [2.57, 2.57, 2.57, 2.57, 2.58, 2.58, 2.58, 2.58, 2.61, 2.61, 2.61, 2.61]}, "bader_charge_e": -0.37, "largest_move_of_a_film_atom_Å": 0.09, "it_and_its_neighbours_Å": "Pd 0.00 0.00 -1.70; Cu 1.31 1.31 0.08; Cu -1.31 1.31 0.08; Cu -1.31 -1.31 0.08; Cu 1.31 -1.31 0.08; Cu 2.58 0.00 -1.72; Cu 0.00 2.58 -1.72; Cu 0.00 -2.58 -1.72; Cu -2.58 0.00 -1.72; Cu 1.29 1.29 -3.56; Cu 1.29 -1.29 -3.56; Cu -1.29 1.29 -3.56; Cu -1.29 -1.29 -3.56"}}, {"site_under_the_outermost_atoms_Å": 3.6, "the_guest_lies": "in the site", "formation_energy_eV": {"rev-vdW-DF2": -0.39, "RPBE": -0.41, "BEEF-vdW": -0.41, "r²SCAN+rVV10": -0.37, "range": "0.04 eV, 10% of their mean size", "signs": "agree"}, "energy_over_that_at_5.4_Å_eV": {"rev-vdW-DF2": 0.0, "RPBE": 0.0, "BEEF-vdW": 0.01, "r²SCAN+rVV10": 0.0, "range": "0.01 eV, of values near zero", "signs": "too near zero to tell"}, "in_rev-vdW-DF2": {"move_off_the_site_Å": 0.03, "height_over_the_clean_face's_outermost_atoms_Å": -3.53, "nearest_neighbours_Å": {"Cu": [2.58, 2.58, 2.58, 2.58, 2.59, 2.59, 2.59, 2.6, 2.6, 2.6, 2.6, 2.6]}, "bader_charge_e": -0.38, "largest_move_of_a_film_atom_Å": 0.07, "it_and_its_neighbours_Å": "Pd 0.00 0.00 -3.53; Cu -2.58 0.00 -3.53; Cu 0.00 -2.58 -3.53; Cu 2.58 0.00 -3.53; Cu 0.00 2.58 -3.53; Cu 1.29 1.29 -5.37; Cu -1.29 1.29 -5.37; Cu 1.29 -1.29 -5.37; Cu 1.29 1.29 -1.68; Cu -1.29 -1.29 -5.37; Cu -1.29 1.29 -1.68; Cu 1.29 -1.29 -1.68; Cu -1.29 -1.29 -1.68"}}, {"site_under_the_outermost_atoms_Å": 5.4, "the_guest_lies": "in the site", "formation_energy_eV": {"rev-vdW-DF2": -0.4, "RPBE": -0.41, "BEEF-vdW": -0.41, "r²SCAN+rVV10": -0.37, "range": "0.04 eV, 10% of their mean size", "signs": "agree"}, "in_rev-vdW-DF2": {"move_off_the_site_Å": 0.03, "height_over_the_clean_face's_outermost_atoms_Å": -5.33, "nearest_neighbours_Å": {"Cu": [2.58, 2.58, 2.58, 2.58, 2.6, 2.6, 2.6, 2.6, 2.6, 2.6, 2.6, 2.6]}, "bader_charge_e": -0.38, "largest_move_of_a_film_atom_Å": 0.07, "it_and_its_neighbours_Å": "Pd 0.00 0.00 -5.33; Cu 2.58 0.00 -5.33; Cu 0.00 2.58 -5.33; Cu -2.58 0.00 -5.33; Cu 0.00 -2.58 -5.33; Cu 1.29 1.29 -3.49; Cu 1.29 -1.29 -3.49; Cu -1.29 1.29 -3.49; Cu -1.29 -1.29 -3.49; Cu 1.29 1.29 -7.18; Cu -1.29 1.29 -7.18; Cu 1.29 -1.29 -7.18; Cu -1.29 -1.29 -7.18"}}], "run_times": ["rev-vdW-DF2 single points on a crystal at several volumes in VASP, 2 runs (1 atoms): 374 to 406 s each on 16 vCPUs (AMD EPYC).", "RPBE single points on a crystal at several volumes in VASP, 2 runs (1 atoms): 24 to 25 s each on 16 vCPUs (AMD EPYC).", "BEEF-vdW single points on a crystal at several volumes in VASP, 2 runs (1 atoms): 225 to 333 s each on 16 vCPUs (AMD EPYC, Intel Xeon).", "r²SCAN+rVV10 single points on a crystal at several volumes in VASP, 2 runs (1 atoms): 81 to 84 s each on 16 vCPUs (AMD EPYC).", "a search with the learned potential PET-MAD, 5 runs (63 atoms): 46 to 73 s each on 16 vCPUs (AMD EPYC, Intel Xeon).", "rev-vdW-DF2 relaxation of a slab in VASP, with the learned potential PET-MAD choosing the steps, 7 runs (63 atoms): 618 to 1,018 s each on 16 vCPUs (AMD EPYC, Intel Xeon).", "rev-vdW-DF2 single point on a slab in VASP, with Bader's charges by critic2, 5 runs (63 atoms): 867 to 1,815 s each on 16 vCPUs (AMD EPYC, Intel Xeon).", "RPBE, BEEF-vdW and r²SCAN+rVV10 single points on a slab in VASP, 5 runs (63 atoms): 5,183 to 11,136 s each on 16 vCPUs (AMD EPYC, Intel Xeon).", "rev-vdW-DF2 test for spin in VASP, 5 runs (63 atoms): 705 to 1,705 s each on 16 vCPUs (AMD EPYC, Intel Xeon)."]}